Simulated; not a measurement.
{"formula": "Bi2N2Se3", "space_group": "P-1", "property": "spin–orbit splittings at the band edges", "method": {"name": "r²SCAN with spin–orbit coupling", "program": "dft", "known_error": "In our tests on 11 semiconductors with no atom heavier than tellurium, r²SCAN's split-off energies were typically 5% under the measured ones (in Carrier and Wei, arXiv:cond-mat/0403409), while its gaps are usually too narrow, and its spin splittings have had only one test against measurement (Sakano et al., arXiv:1205.3005)."}, "notes": ["The bands, and so the gap, were made self-consistent with spin–orbit coupling, with no atom moved.", "The crystal has an inversion, which with time reversal keeps every level twofold, so no band's spins are split.", "Coordinates of k are in the reciprocal axes of the conventional cell.", "The remaining notes are on the crystal's structure and ground state.", "The ground state's two gaps alone don't show whether spin–orbit coupling has inverted the bands.", "Without spin–orbit coupling, the gap in r²SCAN+rVV10 of a compound of Pb, Bi or Po can be far wider than the real one, as it is in PbTe and Bi₂Te₃.", "With spin–orbit coupling a gap in r²SCAN+rVV10 is usually too narrow, unless the bands are inverted, so it needn't be nearer the real one than the gap without."], "caution": "Some of these results are doubtful; see the notes after them.", "structure": {"cell": {"a": 4.153, "b": 7.114, "c": 7.87, "alpha": 79.33, "beta": 61.7, "gamma": 73.01}, "sites": [["Bi", "2i", 0.4605, 0.2881, 0.8834], ["N", "2i", 0.4584, 0.952, 0.471], ["Se", "1a", 0, 0, 0], ["Se", "2i", 0.0693, 0.4289, 0.2404]], "relaxed_in": "r²SCAN+rVV10", "starting_structure": "a calculated one from the Alexandria database"}, "values": {"r²SCAN_gap_without_the_coupling_eV": 1.0, "r²SCAN_gap_with_the_coupling_eV": 0.12, "valence_top_at": "Γ", "conduction_bottom_at": "zone-boundary point k = (0, 0.5, 0.5)", "valence_spin_splitting_meV": 0, "valence_spin_splitting_coefficient_α_eV_Å": 0, "conduction_spin_splitting_meV": 0, "conduction_spin_splitting_coefficient_α_eV_Å": 0}, "ground_state": {"method": "r²SCAN+rVV10", "program": "dft", "energy_above_hull_meV_per_atom": 103, "magnetic_order": "none"}, "notes_on_the_results": {"notes": ["In so narrow a gap the coupling may have inverted the bands, which this calculation doesn't check.", "Without the coupling, the conduction edge at the zone-boundary point k = (0, 0.5, 0.5) has three levels within 659 meV. With it, the second pair of levels there lies 1.67 eV higher than the first, and the third 2.11 eV higher. The closest fit to one threefold level has a split-off energy of 1.82 eV. That doesn't count as a value, since levels so far apart may be unrelated, and fit by chance.", "Without the coupling, the valence edge isn't a threefold level that lies clear of the other bands, so it gets no split-off energy.", "The remaining notes are on the crystal's structure and ground state.", "The crystal's relaxation moved far from the starting structure."]}, "run_times": {"this_property": ["r²SCAN single point, 2 runs (7 atoms): 8 s (48 k-points) and 18 s (192 k-points) on 4 vCPUs (AMD EPYC).", "r²SCAN single point with band energies (7 atoms, 128 k-points, bands at 334 k-points): 10 s on 16 vCPUs (AMD EPYC).", "r²SCAN single point with band energies (7 atoms, 128 k-points, bands at 30 k-points): 15 s on 4 vCPUs (AMD EPYC).", "r²SCAN+SOC single point with band energies (7 atoms, 84 k-points, with a search for the band edges over many further k-points): 21 s on 16 vCPUs (AMD EPYC).", "Together these used 11 vCPU-minutes."]}}